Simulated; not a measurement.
{"formula": "Rb2AgBrCl6", "space_group": "I4/mmm", "property": "refractive index and optical absorption", "method": {"name": "r²SCAN+rVV10 by independent particles, moved to HSE06's gap, without excitons, local fields, phonons or spin–orbit coupling", "program": "dft", "known_error": "In our tests on 54 crystals with direct gaps over 1.2 eV, it missed the refractive index measured below the gap by 3% on average, while Abbe numbers were about a quarter too high, and absorption near the edge was often only half the measured."}, "notes": ["Local fields, which are strong in a molecule or a molecular ion, would lower the index most along its bonds, and can halve the birefringence.", "The onsets share the error of HSE06's gap. In our tests on 80 compounds of Cu or Ag, HSE06 missed the measured gap by 0.35 eV on average, and was usually too narrow.", "Coordinates of k are in the reciprocal axes of the conventional cell.", "The remaining notes are on the crystal's structure and ground state.", "r²SCAN+rVV10 puts Cu's and Ag's filled d levels too high, so such a compound's gap is typically 1 to 2 eV too narrow, and can close."], "caution": "Some of these results are doubtful; see the notes after them.", "structure": {"cell": {"a": 7.175, "c": 11.239}, "sites": [["Rb", "4d", 0, 0.5, 0.25], ["Ag", "2a", 0, 0, 0], ["Br", "2b", 0, 0, 0.5], ["Cl", "4e", 0, 0, 0.2137], ["Cl", "8h", 0.2572, 0.2572, 0]], "relaxed_in": "r²SCAN+rVV10", "starting_structure": "a calculated one from the Alexandria database"}, "values": {"refractive_index_at_long_wavelengths": 3.59, "electronic_permittivity": 14.3, "refractive_index_at_589_nm": 2.05, "refractive_index_at_589_nm_by_polarisation": {"across c": 1.97, "along c": 2.2}, "birefringence_at_long_wavelengths": 2.488, "birefringence_at_589_nm": 0.235, "abbe_number": null, "onset_of_direct_absorption_at_1_per_μm_eV": 0.77, "onset_above_band_gap_eV": 0.04, "onset_of_direct_absorption_at_10_per_μm_eV": 1.04, "direct_absorption_at_589_nm_per_μm": 39, "efficiency_of_an_ideal_solar_cell_0.5_μm_thick_by_direct_absorption_percent": 23.2}, "ground_state": {"method": "r²SCAN+rVV10", "program": "dft", "energy_above_hull_meV_per_atom": 74, "magnetic_order": "none"}, "notes_on_the_results": {"notes": ["Every transition is moved up by 0.35 eV, which makes the least direct gap 0.77 eV, as in HSE06. The band gap in HSE06 is 0.73 eV, and without phonons nothing is absorbed between the two.", "The transition across r²SCAN+rVV10's least direct gap, at a point near k = (0, 0, 0.5), is allowed: its Kane energy 2|p|²/m is 3.22 eV, as a mean over polarisations (4.8 across c and 0.00 along c). That is summed over the 2 transitions within about 0.03 eV of the lowest.", "Some polarisation reaches 1 per μm at 0.77 eV, and at 1.43 eV all of them do, a spread of 0.66 eV. By axis, it is first reached at 0.77 eV across c and 1.43 eV along c.", "Up to 8 eV, the mean ε₂, smoothed by 0.1 eV, has peaks of 35 at 1.4 eV and 0.67 at 5.7 eV.", "Light of 589 nm lies above the direct gap, so the index there is the real part of a complex one, which we haven't tested and which can change fast with the wavelength. The mean index doesn't rise from 656 nm to 486, where it is 1.68 and 1.63, so it has no Abbe number.", "The mean indices, the absorption, its onsets and the efficiency are from n and k averaged over the three principal polarisations, whose permittivities are the eigenvalues of the complex tensor. The electronic permittivity is the mean of those eigenvalues in the static limit, and so needn't be the mean index squared. At 589 nm the three polarisations have indices of 1.97, 1.97 and 2.20, and coefficients 4πk/λ of 56, 56 and 2.9 per μm. Where the polarisations differ much, a real film or powder can be far from their mean, depending on its grains' size and orientation. Strong transitions at lower photon energies push at least one polarisation's ε₁ near or below zero there. Local fields and those transitions' lifetimes would move and weaken that resonance, so the values at this wavelength are only rough.", "Sunlight (AM1.5G) offers 59.0 mA/cm² above the band gap of 0.73 eV, of which a film 500 nm thick on a mirror, with no reflection at its front, absorbs 56.0. With only the radiative loss of a perfect absorber with that gap, a film's efficiency would be 23.2%.", "Where absorption is strong near so narrow a direct gap, a small error in that gap changes the index greatly, even at long wavelengths. So the index, the permittivity and any birefringence may be far off.", "Spin–orbit coupling, which is left out, narrows the band gap by 0.10 eV, and may move the onsets by as much."]}, "run_times": {"this_property": ["HSE06 single point with band energies (10 atoms, 75 k-points, bands at 7 k-points): 37 s on 16 vCPUs (Intel Xeon).", "HSE06 single point (10 atoms, 75 k-points): 17 s on 16 vCPUs (Intel Xeon).", "r²SCAN+rVV10 single point with independent-particle optics (10 atoms, 5×5×5 k-mesh, 95 bands, k·p interpolation between the k-points): 61 s on 4 vCPUs (Intel Xeon).", "r²SCAN+rVV10 single point with independent-particle optics (10 atoms, 5×5×5 k-mesh, 1 k-point for the optics, 14 empty bands): 35 s on 4 vCPUs (Intel Xeon).", "Together these used 21 vCPU-minutes."]}}